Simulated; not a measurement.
{"formula": "MoNi4Rh", "space_group": "F-43m", "property": "relaxed structure and formation energy", "method": {"name": "r²SCAN", "program": "dft", "known_error": "On magnetic metals in our tests, it missed measured formation enthalpies by 0.08 eV per atom and volumes by 2% on average. Its competing phases and elements may have used any of our builds. Put on one zero, their energies agreed within 0.13 meV per atom in nine of ten, but about one magnetic run in fifty ended in another state."}, "notes": ["A learned potential took the relaxation's first steps, and DFT finished it. No distortion of lower symmetry was looked for, except any that an order of spins or orbitals brings, so the crystal may be unstable against one.", "The hull is built from a list of measured and predicted phases of these elements, in the same method. Most of those were relaxed by a learned potential and then loosely by DFT, which in a few left the potential's cell as it was.", "In our tests the cohesive energies of 22 transition metals missed by 0.4 eV per atom on average, and a compound carries its elements' errors in proportion.", "The states at the Fermi level are averaged over about 0.1 eV.", "The formation energy is relative to bcc Mo, ferromagnetic fcc Ni and fcc Rh.", "Our list of phases has no other structure of this formula, so none was compared."], "caution": "Some of these results are doubtful; see the notes after them.", "structure": {"cell": {"a": 6.546}, "sites": [["Mo", "4a", 0, 0, 0], ["Ni", "16e", 0.6248, 0.6248, 0.6248], ["Rh", "4c", 0.25, 0.25, 0.25]], "relaxed_in": "r²SCAN", "before_relaxation": {"source": "a calculated one from the Alexandria database", "space_group": "F-43m", "cell": {"a": 6.614}, "sites": [["Mo", "4a", 0, 0, 0], ["Ni", "16e", 0.6251, 0.6251, 0.6251], ["Rh", "4c", 0.25, 0.25, 0.25]]}}, "values": {"formation_energy_eV_per_atom": -0.047, "energy_above_hull_meV_per_atom": 41, "cohesive_energy_eV_per_atom": 4.99, "band_gap_eV": 0.0, "states_at_fermi_level_per_eV_per_atom": 0.85, "unenhanced_sommerfeld_coefficient_mJ_per_K2_per_mol_of_atoms": 1.99, "density_g_per_cm3": 10.27, "volume_Å3_per_atom": 11.69, "magnetic_order": "ferromagnetic", "kind_of_order_is_decided_in_this_method": true, "net_moment_μB_per_formula_unit": 1.67, "dimensions_of_bonding": 3, "is_polar": false, "nearest_neighbours_Å": {"Ni–Ni": 2.31, "Mo–Ni": 2.71, "Ni–Rh": 2.71}, "neighbours": {"Mo": "12 Ni at 2.71 Å and 4 Rh at 2.83 Å", "Ni": "6 Ni (3 at 2.31 and 3 at 2.32 Å), 3 Rh at 2.71 Å and 3 Mo at 2.71 Å [icosahedron]", "Rh": "12 Ni at 2.71 Å and 4 Mo at 2.83 Å"}, "lowest_mixture_of_other_formulas": [{"formula": "MoNi2Rh", "space_group": "Pnma", "share_of_atoms": 0.667, "formation_energy_eV_per_atom": -0.133, "structure_is_by_analogy": true}, {"formula": "Ni", "share_of_atoms": 0.333}], "energy_above_that_mixture_meV_per_atom": 41}, "notes_on_the_results": {"notes": ["DFT often gives a metal weak moments that the real one lacks, so this one's may not be real."]}, "run_times": {"relaxation_and_ground_state": ["The learned potential PET-OMat, first guess at the structure, which DFT may not use (6 atoms): 9 s on 4 vCPUs (AMD EPYC).", "r²SCAN single point, 9 runs (6 atoms): from 4 s (9×9×9 k-mesh, light settings) to 29 s (9×9×9 k-mesh, spin-polarised, light settings) on 4 vCPUs (AMD EPYC), summing to 2.1 min.", "r²SCAN single point, 3 runs (12 atoms, spin-polarised): from 16 s to 29 s (both of those: 432 k-points, light settings) on 16 vCPUs (AMD EPYC), summing to 63 s.", "r²SCAN relaxation (6 atoms, 8×8×8 k-mesh, spin-polarised, 4 steps): 15 s on 4 vCPUs (AMD EPYC).", "r²SCAN relaxation (12 atoms, 864 k-points, spin-polarised, 4 steps): 31 s on 16 vCPUs (AMD EPYC).", "r²SCAN single point, 2 runs (12 atoms, 432 k-points, spin-polarised, light settings): 6.0 to 7.8 min each on 4 vCPUs (AMD EPYC).", "r²SCAN single point, 2 runs (12 atoms, 432 k-points, spin-polarised, light settings): 5.3 to 7.1 min each on 16 vCPUs (AMD EPYC).", "r²SCAN single point with band energies (6 atoms, 12×12×12 k-mesh, bands at 108 k-points, spin-polarised): 31 s on 4 vCPUs (AMD EPYC).", "Together these used 4.9 vCPU-hours."]}}